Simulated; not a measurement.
{"material": "amorphous Al₂O₃", "defect": "Cd in place of Al", "method": "These results are calculated by density functional theory, in the hybrid HSE06 unless a key names another functional. The film is modelled by 6 periodic cells, with no surface, which were chosen from 8 for a low energy and a wide gap. First the learned potential PET-MAD-S 1.6 quenched them from the melt at about 60 K/ps, with springs to keep hot anions from pairing. r²SCAN then aged each by keeping whichever of over 100 local disturbances lowered it, and r²SCAN+rVV10 relaxed it to zero stress. Plain r²SCAN then relaxed its atoms once more. Each site is a random Al atom of a cell. The film only relaxes about the defect, and isn't melted or annealed with it, so an impurity that was there during growth may be bonded otherwise. Our plane-wave PAW DFT code relaxed each charge at fixed volume and spin, first in r²SCAN (500 eV) from distorted starts and from the neighbouring charges' structures, and then in HSE06 (450 eV) from the best of those, at the k-point (¼, ¼, ¼), with Γ too for the band edges. Spin–orbit coupling and zero-point motion are left out. Charged cells have Kumagai and Oba's correction, and vertical levels that of Gake et al., both in our own code, with the film's dielectric constants from perturbation theory in r²SCAN, at Γ in one to three of its cells.", "known_error": "In our tests, mostly on vacancies, H and main-group guests in oxides and nitrides, a site's thermodynamic level in HSE06 moved by 0.05 eV in VASP at the same structures (root mean square), by 0.2 in a cell four times as large, and by 0.2 with 60% more starts, which moved a mean of six sites by 0.1. Most hardly moved, and a few by 1 eV or more. Those starts moved HSE06's vertical levels by 0.4 eV, and formation energies in both HSE06 and r²SCAN by 0.2, apart from two sites in Si₃N₄. Where we compared them, HSE06's gaps of such cells lay from about 1.5 eV under measured ones (SiO₂ and AlN) to about 1 over (Nb₂O₅), so whether a level near an edge is in a real film's gap isn't settled.", "check_against_measurements": "In HSE06, eleven vertical levels in amorphous oxides were 0.9 eV from measured absorption, photoemission and detrapping energies (root mean square), which misses our bar of 0.6, though an absorption also has the attraction that these leave out. The error in a change was 1.2 eV, against 2.1 for predicting none. HSE06's thermodynamic levels in two silicate glasses failed against redox potentials in melts: under 80% of pairs were in order, and changes were worse than predicting none. A melt compensates each charge and these cells don't, and the errors follow the defect's charge, by about 1 eV for each unit.", "definitions": "A level is the Fermi level at which two relaxed charges are equal in energy, whatever barrier lies between them. A vertical level keeps the atoms of its first charge, and has no attraction between electron and hole. Each method's edges are its own highest filled and lowest empty levels of the same cell with nothing added. They can be tail states, and they and the film's own traps can lie on the miscoordinated atoms that a fast quench leaves. U is the level at which a charge gains an electron less that at which it loses one. It is given only at sites where every carrier is on or beside the defect, and the spin on the Cd changes in both steps with no bond between anions made or broken, so its mean needn't be the difference of the mean levels. A carrier counts as spread if under about half of it lies in a sphere of 15 atoms' volume. So small a cell can't hold a shallow, hydrogen-like state. A state with no unpaired electron is spin-restricted. Each method has its own state of each charge, which is the lowest that it found, except that one with a spread carrier has to be 0.7 eV lower to count, and one with a carrier trapped elsewhere 0.5 eV. Charges that weren't tried can be lower, as the film itself can trap further carriers. A bond is any contact within 0.45 Å of the covalent radii's sum that no third atom bridges at over 80°. Formation energies have the Fermi level at the method's own valence edge, and exchange atoms with hcp Cd and fcc Al. They leave out what the glass itself gained, where undoing the defect shows a gain. If the Cd held all the change, its formal valence would be the charge plus 3. An atom's spin or share is that in its Voronoi cell.", "charges_tried": ["0", "−1"], "site": "2 of 6", "place_angstrom": [10.36, 4.73, 2.03], "bonds_of_the_Al_that_was_there_in_r2scan": "O at 1.77, O at 1.80, O at 1.85, O at 1.85, O at 1.96, O at 2.26 Å", "the_host_cells_atoms_by_number_of_bonds_in_r2scan": {"Al": {"4": 15, "5": 23, "6": 6}, "O": {"3": 53, "4": 13}}, "structure_before_relaxing_made_from_the_r2scan_host": {"lattice_angstrom": [[10.613, 0.201, -0.081], [0.205, 10.437, 0.081], [-0.082, 0.079, 10.507]], "positions_angstrom": {"Al1": [0.09, 1.56, 0.84], "Al2": [6.08, 9.12, 5.41], "Al3": [9.08, 7.19, 0.72], "Al4": [10.92, 10.19, 6.19], "Al5": [1.1, 4.56, 4.69], "Al6": [6.62, 8.23, 0.24], "Al7": [9.06, 8.56, 5.36], "Al8": [1.17, 6.33, 0.69], "Al9": [4.14, 3.89, 6.07], "Al10": [7.08, 5.2, 1.77], "Al11": [8.58, 2.74, 2.85], "Al12": [2.58, 0.48, 10.49], "Al13": [9.51, 4.34, 10.03], "Al14": [2.22, 7.5, 3.26], "Al15": [2.23, 0.08, 2.8], "Al16": [2.49, 2.92, 2.47], "Al17": [5.13, 1.25, 6.06], "Al18": [7.21, 7.86, 8.08], "Al19": [0.53, 5.56, 7.91], "Al20": [8.42, 10.6, 7.16], "Al21": [1.73, 3.21, 9.79], "Al22": [7.7, 0.56, 4.2], "Al23": [4.94, 3.39, 0.65], "Al24": [4.23, 6.46, 1.15], "Al25": [4.42, 6.78, 4.52], "Al26": [8.57, 10.39, 1.24], "Al27": [3.4, 0.84, 7.99], "Al28": [3.11, 9.39, 5.75], "Al29": [7.22, 7.48, 3.51], "Al30": [3.38, 5.25, 9.05], "Al31": [4.31, 8.61, 8.99], "Al32": [5.32, 0.55, 1.58], "Al33": [9.28, 2.84, 5.79], "Al34": [1.35, 7.0, 5.89], "Al35": [0.6, 8.96, 0.97], "Al36": [8.89, 1.88, 8.99], "Al37": [0.77, 8.59, 8.83], "Al38": [8.07, 4.79, 7.88], "Al39": [5.87, 0.5, 9.29], "Al40": [1.98, 2.05, 5.36], "Al41": [5.67, 2.74, 3.42], "Al42": [5.21, 6.2, 7.2], "Al43": [8.29, 5.3, 4.63], "O44": [8.32, 8.74, 7.01], "O45": [2.55, 9.13, 3.89], "O46": [5.61, 7.96, 4.1], "O47": [4.9, 7.86, 0.37], "O48": [7.68, 9.16, 4.2], "O49": [2.32, 1.61, 3.64], "O50": [1.3, 4.11, 2.92], "O51": [4.42, 4.56, 7.69], "O52": [2.65, 3.84, 5.13], "O53": [8.09, 3.51, 9.12], "O54": [4.93, 5.49, 5.53], "O55": [3.56, 0.18, 1.6], "O56": [6.92, 5.65, 3.52], "O57": [7.93, 7.68, 9.81], "O58": [6.89, 6.04, 7.9], "O59": [4.64, 10.19, 5.4], "O60": [0.76, 0.08, 1.77], "O61": [8.58, 7.0, 4.72], "O62": [9.1, 1.82, 7.19], "O63": [3.36, 1.94, 6.51], "O64": [9.35, 4.43, 3.54], "O65": [6.83, 9.94, 0.89], "O66": [7.57, 0.63, 8.7], "O67": [8.4, 4.39, 6.17], "O68": [5.33, 2.82, 5.15], "O69": [6.1, 9.01, 8.99], "O70": [10.71, 7.76, 10.08], "O71": [4.14, 6.87, 8.51], "O72": [3.13, 7.54, 5.64], "O73": [3.75, 6.57, 2.88], "O74": [10.49, 2.8, 9.6], "O75": [10.85, 8.54, 5.49], "O76": [1.85, 2.16, 0.93], "O77": [9.48, 8.92, 1.32], "O78": [8.15, 2.31, 4.53], "O79": [1.4, 6.33, 4.22], "O80": [1.78, 4.55, 8.55], "O81": [2.77, 6.14, 10.64], "O82": [0.5, 5.4, 6.19], "O83": [0.35, 2.83, 5.37], "O84": [1.73, 7.82, 1.67], "O85": [5.88, 7.9, 6.69], "O86": [1.59, 0.27, 5.76], "O87": [7.36, 7.29, 1.71], "O88": [10.36, 6.49, 1.81], "O89": [0.6, 4.6, 0.35], "O90": [8.48, 0.91, 2.59], "O91": [5.16, 1.19, 7.84], "O92": [9.6, 5.42, 8.55], "O93": [9.32, 0.88, 0.03], "O94": [9.36, 10.47, 5.44], "O95": [4.26, 3.12, 2.33], "O96": [1.21, 7.22, 7.77], "O97": [6.96, 3.41, 2.33], "O98": [9.81, 3.02, 1.61], "O99": [6.74, 0.37, 5.86], "O100": [2.28, 1.61, 9.1], "O101": [5.49, 5.13, 0.93], "O102": [5.94, 1.0, 3.18], "O103": [5.6, 1.76, 0.26], "O104": [8.56, 5.19, 0.74], "O105": [3.3, 9.5, 7.62], "O106": [3.5, 3.78, 10.14], "O107": [4.25, 10.33, 9.73], "O108": [1.6, 9.6, 10.1], "O109": [10.49, 9.99, 7.86], "Cd110": [10.36, 4.73, 2.03]}}, "gap_in_hse06_ev": 5.55, "gap_in_r2scan_ev": 4.45, "levels": [{"charges": "0/−1", "above_valence_edge_in_hse06_ev": 1.39, "below_conduction_edge_in_hse06_ev": 4.16, "above_valence_edge_in_r2scan_ev": 0.68, "notes_on_hse06": ["Here the spin changes on the atoms beside the Cd, and hardly on the Cd itself."]}], "vertical_levels": [{"from_charge": "0", "to_charge": "−1", "above_valence_edge_in_hse06_ev": 3.0, "below_conduction_edge_in_hse06_ev": 2.55}, {"from_charge": "−1", "to_charge": "0", "above_valence_edge_in_hse06_ev": 0.15, "below_conduction_edge_in_hse06_ev": 5.4}], "states_in_hse06": [{"charge": "0", "unpaired_electrons": 1, "carriers": "on or beside the defect", "lowest_of_the_charges_tried_at_fermi_levels": "below 1.39 eV", "formation_energy_in_r2scan_ev": 7.97, "bonds_of_the_added_Cd": "O at 2.12, O at 2.17, O at 2.18, O at 2.21, O at 2.45, O at 2.51 Å", "atoms_with_most_spin": [{"atom": "O88", "spin": 0.75, "from_the_added_atom_angstrom": 2.2, "bonds": "Al at 1.89, Al at 2.06, Cd at 2.21 Å"}, {"atom": "O77", "spin": 0.16, "from_the_added_atom_angstrom": 3.9, "bonds": "Al at 1.75, Al at 1.81, Al at 1.87 Å"}], "other_minima": [{"uncorrected_energy_over_this_in_hse06_ev": 0.37, "unpaired_electrons": 1}], "unpaired_electrons_tried_in_either_method": [1], "starts": {"HSE06": 3, "r²SCAN": 12}, "largest_force_ev_per_angstrom": 0.016, "relaxed_positions_of_atoms_that_moved_over_0.15_angstrom": {"Al3": [8.71, 7.29, 0.8], "Al5": [1.09, 4.39, 4.84], "Al6": [6.46, 8.35, 0.18], "Al8": [1.32, 6.42, 0.37], "Al13": [9.53, 4.37, 10.33], "Al29": [7.36, 7.5, 3.46], "Al38": [8.08, 4.8, 8.05], "Al43": [8.19, 5.29, 4.83], "O44": [8.32, 8.85, 7.11], "O47": [4.76, 7.94, 0.28], "O50": [1.43, 3.99, 3.13], "O52": [2.66, 3.79, 5.34], "O53": [8.1, 3.55, 9.33], "O57": [7.82, 7.79, 9.81], "O61": [8.4, 6.97, 5.08], "O63": [3.34, 1.77, 6.51], "O64": [9.32, 4.29, 3.93], "O67": [8.29, 4.34, 6.34], "O74": [10.57, 2.92, 9.66], "O83": [0.37, 2.72, 5.49], "O84": [1.36, 7.55, 1.76], "O87": [6.98, 7.39, 1.64], "O88": [9.23, 7.26, 2.62], "O89": [0.51, 4.93, 0.48], "O98": [9.68, 3.13, 1.5], "O104": [8.51, 5.45, 0.83], "O108": [1.76, 9.43, 10.15], "O109": [10.65, 10.04, 7.88], "Cd110": [10.43, 5.42, 2.45]}}, {"charge": "−1", "unpaired_electrons": 0, "lowest_of_the_charges_tried_at_fermi_levels": "above 1.39 eV", "formation_energy_in_r2scan_ev": 8.65, "correction_included_in_hse06_ev": 0.01, "bonds_of_the_added_Cd": "O at 2.11, O at 2.15, O at 2.22, O at 2.23, O at 2.46, O at 2.55 Å", "unpaired_electrons_tried_in_either_method": [0], "starts": {"HSE06": 1, "r²SCAN": 7}, "largest_force_ev_per_angstrom": 0.037, "relaxed_positions_of_atoms_that_moved_over_0.15_angstrom": {"Al3": [8.66, 7.3, 0.95], "Al5": [1.08, 4.38, 4.83], "Al6": [6.45, 8.34, 0.19], "Al7": [9.0, 8.51, 5.49], "Al8": [1.34, 6.4, 0.37], "Al13": [9.52, 4.41, 10.35], "Al29": [7.43, 7.43, 3.48], "Al37": [1.01, 8.61, 8.73], "Al38": [8.09, 4.82, 8.05], "Al43": [8.16, 5.27, 4.85], "O44": [8.34, 8.86, 7.14], "O45": [2.53, 9.06, 3.75], "O47": [4.73, 7.97, 0.27], "O50": [1.38, 3.99, 3.11], "O52": [2.66, 3.77, 5.32], "O53": [8.1, 3.57, 9.32], "O57": [7.8, 7.75, 9.87], "O61": [8.35, 6.93, 5.19], "O63": [3.33, 1.75, 6.5], "O64": [9.3, 4.23, 4.01], "O67": [8.25, 4.32, 6.36], "O70": [10.87, 7.82, 9.93], "O74": [10.57, 2.96, 9.66], "O77": [9.44, 8.99, 1.05], "O81": [2.92, 6.14, 10.59], "O83": [0.38, 2.7, 5.5], "O84": [1.35, 7.55, 1.75], "O86": [1.58, 0.15, 5.64], "O87": [6.87, 7.35, 1.66], "O88": [9.08, 7.15, 2.69], "O89": [0.5, 4.93, 0.52], "O98": [9.68, 3.13, 1.53], "O104": [8.46, 5.43, 0.8], "O108": [1.81, 9.47, 10.14], "O109": [10.72, 10.04, 7.86], "Cd110": [10.36, 5.49, 2.5]}}]}